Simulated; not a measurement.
{"formula": "Cs2Mo3As3", "space_group": "P-6m2", "property": "plasma frequency and Fermi velocity", "method": {"name": "r²SCAN+rVV10", "program": "The DFT code and BoltzTraP2 26.3.1", "known_error": "In our tests on 28 metals, its plasma frequencies missed the measured ones by 13% in the median and were mostly too high, most of all in the magnets Fe and FeSn, at 1.7 and 2.6 times the measured."}, "notes": ["BoltzTraP2 interpolated the bands from 132 irreducible k-points. The sums over the Fermi surface are at 300 K, without spin–orbit coupling. The plasma frequency is Drude's, unscreened. All electrons are taken to have one mean free path λ, which isn't calculated. Correlations that make electrons heavier are left out."], "caution": "Some of these results are doubtful; see the notes after them.", "structure": {"cell": {"a": 10.752, "c": 4.441}, "sites": [["Cs", "1a", 0, 0, 0], ["Cs", "3k", 0.2052, 0.7948, 0.5], ["Mo", "3j", 0.7552, 0.2448, 0], ["Mo", "3k", 0.5833, 0.4167, 0.5], ["As", "3j", 0.5048, 0.4952, 0], ["As", "3k", 0.8307, 0.1693, 0.5]], "relaxed_in": "r²SCAN+rVV10", "starting_structure": "a calculated one from the Open Quantum Materials Database"}, "values": {"plasma_frequency_eV": 1.51, "rms_fermi_velocity_1e5_m_per_s": 2.64, "resistivity_times_mean_free_path_1e-16_ohm_m2": 65.2, "lowest_plasma_frequency_eV": 0.61, "highest_plasma_frequency_eV": 2.47, "resistivity_times_mean_free_path_along_best_axis_1e-16_ohm_m2": 27.6, "resistivity_times_mean_free_path_along_worst_axis_1e-16_ohm_m2": 205}, "ground_state": {"method": "r²SCAN+rVV10", "program": "dft", "energy_above_hull_meV_per_atom": 0, "magnetic_order": "none"}, "notes_on_the_results": {"notes": ["The plasma frequency is 0.61 eV in the ab plane and 2.47 along c, with a root mean square of 1.51. On their own k-mesh, these sums have 0.35 states per eV and atom at the Fermi level.", "The resistivity times λ is 205 × 10⁻¹⁶ Ω m² in the ab plane and 27.6 along c, with a harmonic mean of 65.2.", "Its free electrons move almost only along one direction. Such a metal often opens a gap by a Peierls distortion, which needs a larger cell or less symmetry than the relaxation allows."]}, "run_times": {"this_property": ["r²SCAN+rVV10 single point with band energies, 5 runs (16 atoms, 144 k-points): from 18 s (bands at 30 k-points) to 81 s (bands at 320 k-points) on 16 vCPUs (AMD EPYC), summing to 4.2 min.", "BoltzTraP2, band interpolation and Boltzmann transport, 3 runs (16 atoms, 8 bands): from 2 s (30 irreducible k-points) to 2 s (132 irreducible k-points) on 4 vCPUs (Intel Xeon), summing to 6 s.", "Together these used 68 vCPU-minutes."]}}